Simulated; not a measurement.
{"formula": "Bi3O5", "space_group": "P-1", "property": "Seebeck coefficient against doping and temperature", "of": {"carriers": "electrons"}, "method": {"name": "Boltzmann equation at a constant relaxation time, on HSE06's bands with spin–orbit coupling, as our own script fitted them to its levels and r²SCAN's", "program": "The DFT code and BoltzTraP2 26.3.1", "known_error": "In our only tests with gaps over 1 eV in r²SCAN, on three oxides and TiCoSb, whose gaps reach 2.2 eV, it fell short of all 14 measured coefficients, typically by a third."}, "notes": ["BoltzTraP2 interpolated the bands from 591 k-points that symmetry leaves distinct, and misses further points near the edges by about 1 meV.", "Each mass is that of one parabolic band with as many electrons and the same conductivity or Seebeck coefficient.", "The values without an axis are for grains of all orientations side by side. In so low a symmetry the axes are the conductivity's principal ones, which are found anew at each doping and temperature.", "While one sign of carrier conducts, the coefficient depends on how the relaxation time changes with energy, and not on its length. The second set of values has scattering in proportion to the density of states, which in doped crystals missed measurements by more, nearly always falling short, and sometimes had the wrong sign.", "The highest power factor is sought among the dopings of 10¹⁷ to 10²¹ per cm³ that give the coefficient the carriers' own sign, and leave the Fermi level within 0.5 eV of the gap.", "Doping only moves the Fermi level in the static crystal's bands, which is crude at 10²¹ per cm³. Phonon drag and polarons are left out, and whether the crystal can be so doped or so heated isn't calculated.", "The remaining notes are on the crystal's structure and ground state.", "The gap in r²SCAN is typically 20 to 30% too narrow, by our tests."], "structure": {"cell": {"a": 5.748, "b": 6.689, "c": 8.087, "alpha": 69.87, "beta": 89.49, "gamma": 67.78}, "sites": [["Bi", "1a", 0, 0, 0], ["Bi", "1b", 0, 0, 0.5], ["Bi", "2i", 0.2915, 0.4031, 0.1604], ["Bi", "2i", 0.3288, 0.3581, 0.6457], ["O", "2i", 0.0712, 0.3017, 0.9735], ["O", "2i", 0.096, 0.3402, 0.3839], ["O", "2i", 0.1451, -0.0024, 0.768], ["O", "2i", 0.3573, 0.7228, 0.1444], ["O", "2i", 0.3922, 0.6845, 0.5502]], "relaxed_in": "r²SCAN", "starting_structure": "a calculated one from the Alexandria database"}, "values": {"net_doping_per_cm3": [1e+18, 1e+19, 1e+20, 1e+21], "seebeck_coefficient_microvolt_per_K": {"300 K": [-616, -419, -232, -89], "600 K": [-712, -514, -318, -130], "900 K": [-747, -548, -350, -152]}, "seebeck_coefficient_with_scattering_by_density_of_states_microvolt_per_K": {"300 K": [-543, -346, -162, -74], "600 K": [-661, -463, -272, -123], "900 K": [-722, -524, -328, -150]}, "seebeck_coefficient_by_axis_microvolt_per_K": {"best conducting": {"300 K": [-632, -435, -248, -99], "600 K": [-726, -528, -331, -136], "900 K": [-753, -555, -356, -154]}, "second": {"300 K": [-586, -388, -197, -46], "600 K": [-667, -468, -272, -94], "900 K": [-714, -515, -318, -133]}, "third": {"300 K": [-588, -391, -202, -53], "600 K": [-679, -481, -286, -118], "900 K": [-741, -543, -347, -173]}}, "conductivity_over_relaxation_time_1e18_per_ohm_m_s": {"300 K": [0.022, 0.22, 2.2, 19], "600 K": [0.02, 0.2, 2.0, 18], "900 K": [0.018, 0.18, 1.8, 17]}, "conductivity_over_relaxation_time_by_axis_1e18_per_ohm_m_s": {"best conducting": {"300 K": [0.044, 0.44, 4.4, 47], "600 K": [0.045, 0.45, 4.5, 45], "900 K": [0.043, 0.43, 4.3, 41]}, "second": {"300 K": [0.017, 0.16, 1.5, 8.3], "600 K": [0.011, 0.11, 1.0, 6.9], "900 K": [0.008, 0.08, 0.78, 6.1]}, "third": {"300 K": [0.0061, 0.061, 0.56, 3.1], "600 K": [0.0042, 0.042, 0.4, 2.9], "900 K": [0.0035, 0.034, 0.34, 2.9]}}, "fermi_level_above_the_conduction_band_bottom_eV": {"300 K": [-0.12, -0.06, 0.01, 0.12], "600 K": [-0.3, -0.18, -0.05, 0.1], "900 K": [-0.5, -0.32, -0.14, 0.08]}, "conductivity_mass_in_electron_masses": {"300 K": [1.3, 1.3, 1.3, 1.4], "600 K": [1.4, 1.4, 1.4, 1.6], "900 K": [1.6, 1.6, 1.6, 1.7]}, "seebeck_mass_in_electron_masses": {"300 K": [2.6, 2.6, 2.7, 3.2], "600 K": [2.7, 2.7, 2.7, 2.5], "900 K": [2.4, 2.4, 2.3, 2.1]}, "highest_power_factor_over_relaxation_time_1e10_W_per_m_K2_s": {"300 K": 17, "600 K": 33, "900 K": 40}, "doping_at_that_power_factor_per_cm3": {"300 K": 6e+20, "600 K": 6e+20, "900 K": 7e+20}, "seebeck_coefficient_at_that_power_factor_microvolt_per_K": {"300 K": -118, "600 K": -170, "900 K": -182}, "gap_of_these_bands_eV": 2.1}, "ground_state": {"method": "r²SCAN", "program": "dft", "energy_above_hull_meV_per_atom": 64, "magnetic_order": "none"}, "notes_on_the_results": {"notes": ["The bands are r²SCAN's, corrected by a fit to HSE06's own levels at 40 k-points. Near the edges the fit misses a point that is left out of it by about 3 meV, on average.", "The bands have a gap of 2.10 eV, against a gap of 1.46 eV in r²SCAN with spin–orbit coupling.", "Within 0.3 eV of their bottom, the conduction bands have minima at a point near k = (−0.08, 0.35, 0.44) (2 valleys). Here k is in the reciprocal axes of the conventional cell. Valleys with a barrier of under 15 meV between them count as one."]}, "run_times": {"this_property": ["r²SCAN+SOC single point with band energies, 9 runs (16 atoms, 48 k-points): from 18 s (bands at 10 k-points) to 54 s (bands at 101 k-points) on 16 vCPUs (AMD EPYC), summing to 6.2 min.", "Gaussian-process model of a hybrid's correction to the bands, 3 runs: 2 to 3 s each on 4 vCPUs (AMD EPYC), summing to 7 s.", "HSE06+SOC single point with band energies, 3 runs (16 atoms, 18 k-points, light settings): from 1.8 min (bands at 9 k-points) to 2.0 min (bands at 12 k-points) on 16 vCPUs (AMD EPYC), summing to 5.6 min.", "BoltzTraP2, band interpolation and Boltzmann transport (16 atoms, 7 bands, 591 irreducible k-points): 9 s on 4 vCPUs (AMD EPYC).", "BoltzTraP2, band interpolation and search for valleys (16 atoms, 7 bands, 591 irreducible k-points): 6 s on 4 vCPUs (AMD EPYC).", "Together these used 3.2 vCPU-hours."]}}